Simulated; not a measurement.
{"formula": "KHf4CN4", "space_group": "R-3m", "property": "plasma frequency and Fermi velocity", "method": {"name": "r²SCAN", "program": "The DFT code and BoltzTraP2 26.3.1", "known_error": "In our tests on 28 metals, its plasma frequencies missed the measured ones by 13% in the median and were mostly too high, most of all in the magnets Fe and FeSn, at 1.7 and 2.6 times the measured."}, "notes": ["BoltzTraP2 interpolated the bands from 515 irreducible k-points. The sums over the Fermi surface are at 300 K, without spin–orbit coupling. The plasma frequency is Drude's, unscreened. All electrons are taken to have one mean free path λ, which isn't calculated. Correlations that make electrons heavier are left out."], "structure": {"cell": {"a": 3.248, "c": 43.108}, "sites": [["K", "3a", 0, 0, 0], ["Hf", "6c", 0, 0, 0.1967], ["Hf", "6c", 0, 0, 0.4055], ["C", "3b", 0, 0, 0.5], ["N", "6c", 0, 0, 0.1051], ["N", "6c", 0, 0, 0.2837]], "relaxed_in": "r²SCAN", "starting_structure": "a calculated one, made by putting other elements into a structure from the Materials Project or the Crystallography Open Database and relaxing it with the learned potential PET-OMat"}, "values": {"plasma_frequency_eV": 3.35, "rms_fermi_velocity_1e5_m_per_s": 7.71, "resistivity_times_mean_free_path_1e-16_ohm_m2": 33.9, "lowest_plasma_frequency_eV": 0.23, "highest_plasma_frequency_eV": 4.1, "resistivity_times_mean_free_path_along_best_axis_1e-16_ohm_m2": 22.6, "resistivity_times_mean_free_path_along_worst_axis_1e-16_ohm_m2": null}, "ground_state": {"method": "r²SCAN", "program": "dft", "energy_above_hull_meV_per_atom": 6, "magnetic_order": "none"}, "notes_on_the_results": {"notes": ["The plasma frequency is 4.10 eV in the ab plane and 0.23 along c, with a root mean square of 3.35. On their own k-mesh, these sums have 0.095 states per eV and atom at the Fermi level.", "The resistivity times λ is 22.6 × 10⁻¹⁶ Ω m² in the ab plane and 7100 along c, with a harmonic mean of 33.9. A product of over 999 isn't given as a value, since it is only rough, and the k-mesh's noise can make it far too low."]}, "run_times": {"this_property": ["r²SCAN single point with band energies (10 atoms, 361 k-points, bands at 72 k-points): 29 s on 4 vCPUs (Intel Xeon).", "r²SCAN single point with band energies, 4 runs (10 atoms, 361 k-points): from 12 s (bands at 165 k-points) to 32 s (bands at 515 k-points) on 16 vCPUs (Intel Xeon), summing to 82 s.", "BoltzTraP2, band interpolation and Boltzmann transport, 3 runs (10 atoms, 1 band): from 5 s (515 irreducible k-points) to 6 s (165 irreducible k-points) on 4 vCPUs (AMD EPYC), summing to 17 s.", "Together these used 25 vCPU-minutes."]}}